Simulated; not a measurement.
{"formula": "PdGeS3", "space_group": "C2/m", "property": "point defect", "of": {"defect": "Ge on S's site", "site": ["S", "4i", 0.4221, 0, 0.7073]}, "method": {"name": "r²SCAN+rVV10 supercell at one k-point, searched from several starting structures in PBEsol, corrected for its size, and set against HSE06's band edges", "program": "VASP 6.6.1, with our DFT code for the band edges and the permittivity, and pydefect 0.10.1 for the correction", "known_error": "This sort of defect wasn't checked systematically, but donors' levels deeper than 0.1 eV were 0.4 eV from measured ones on average, and anion vacancies' 0.6 eV; formation energies were 0.5 eV off for Schottky and Frenkel pairs, nearly all in halides, and a like calculation of neutral oxygen vacancies was 0.8 eV off."}, "notes": ["Charges from +2 to −2 were calculated, in a supercell of 50 atoms whose images lie 9.9 Å apart. There, at one mean-value k-point, away from Γ, VASP relaxed 16 defect structures with PBEsol, and then, with r²SCAN+rVV10, the best at each charge that the defect held. A relaxation stops, often at its first step in the second functional, once it is predicted to gain under 4 meV more in the first or 8 meV in the second, and that gain is counted. One that runs out of steps may have up to 50 meV left. The size correction (after Kumagai and Oba) uses a static permittivity of 5.9 to 11.2 by axis. Of three sites it is on the one that is lowest at a charge of −2, by 0.20 and 0.26 eV in PBEsol. Its other charges were started only there, and on another site its levels may differ.", "The remaining notes are on the crystal's structure and ground state.", "The gap in r²SCAN+rVV10 is typically 20 to 30% too narrow, by our tests."], "caution": "Some of these results are doubtful; see the notes after them.", "values": {"host_band_gap_eV": 2.23, "stable_charges": [2, 1, 0, -1, -2], "further_charges_may_be_stable": true, "transition_levels": [{"charges": "+2/+1", "above_valence_band_eV": 0.62, "below_conduction_band_eV": 1.6}, {"charges": "+1/0", "above_valence_band_eV": 0.7, "below_conduction_band_eV": 1.53}, {"charges": "0/-1", "above_valence_band_eV": 1.65, "below_conduction_band_eV": 0.57}, {"charges": "-1/-2", "above_valence_band_eV": 1.89, "below_conduction_band_eV": 0.34}], "formation_energy_with_fermi_level_at_valence_band_top_eV": {"+2": 1.1, "+1": 1.72, "0": 2.42, "-1": 4.07, "-2": 5.96}, "formation_energy_with_fermi_level_in_mid_gap_eV": 2.42, "growth_for_these_energies": {"favours_the_defect": "most", "chemical_potentials_from_elements_at_0_K_eV": {"Ge": -0.59, "S": -0.3}, "in_equilibrium_with": ["solid GeS₂ from the Materials Project", "solid PdGeS (structure by analogy)"]}, "opposite_growth": {"chemical_potentials_from_elements_at_0_K_eV": {"Ge": -1.03, "S": -0.08}, "in_equilibrium_with": ["solid GeS₂ from the Materials Project", "solid PdS₂ from the Materials Project"], "adds_to_formation_energy_eV": 0.67}, "unpaired_electrons": {"+2": 0, "+1": 1, "0": 0, "-1": 1, "-2": 0}, "capture_of_a_carrier": {"charge_before": 1, "captures": "electron", "zero_phonon_line_eV": 1.53, "relaxation_energy_eV": 0.59, "mean_phonon_energy_meV": 18, "huang_rhys_factor": 32.6, "classical_barrier_to_nonradiative_capture_eV": 0.38, "emission_peak_if_radiative_eV": 0.94, "emission_width_at_300_K_eV": 0.42}}, "structure": {"cell": {"a": 14.185, "b": 3.462, "c": 9.102, "beta": 106.76}, "sites": [["Pd", "4i", 0.1137, 0, 0.4724], ["Ge", "4i", 0.4145, 0, 0.1917], ["S", "4i", 0.1289, 0, 0.9679], ["S", "4i", 0.3227, 0, 0.3543], ["S", "4i", 0.4221, 0, 0.7073]], "relaxed_in": "r²SCAN+rVV10", "starting_structure": "a calculated one from the Materials Project"}, "ground_state": {"method": "r²SCAN+rVV10", "program": "our DFT code", "energy_above_hull_meV_per_atom": 0, "magnetic_order": "none"}, "notes_on_the_results": {"notes": ["Aligned by the mean electrostatic potential, HSE06's valence-band top lies 0.54 eV below r²SCAN+rVV10's, and its conduction-band bottom 0.36 eV above r²SCAN+rVV10's, whose gap is 1.32 eV with the supercell's settings. Unless it is said below, a deep level stays put while those edges move, so its depth changes by that edge's shift.", "At a charge of −2, it has 2 Pd at 2.45 to 2.48 Å, 1 Ge at 2.48 Å and 1 S at 2.98 Å, where S had 1 Ge at 2.23 Å and 2 Pd at 2.33 Å, and lies 0.6 Å off the site. At a charge of −1, with one unpaired electron and 55% of the atoms' spin on one Pd and one S, it has 2 Pd at 2.40 to 2.55 Å and 1 Ge at 2.58 Å, where S had 1 Ge at 2.23 Å and 2 Pd at 2.33 Å, and lies 0.7 Å off the site. At a charge of 0, it has 2 Pd at 2.51 to 2.59 Å and 1 Ge at 2.53 Å, where S had 1 Ge at 2.23 Å and 2 Pd at 2.33 Å, and lies 0.7 Å off the site. At a charge of +1, with one unpaired electron and 64% of the atoms' spin on one Pd and two S, it has 2 Pd at 2.50 to 2.76 Å and 2 S at 2.72 to 2.81 Å, where S had 1 Ge at 2.23 Å and 2 Pd at 2.33 Å (of which 1 Ge is now 3.22 Å away), and lies 1.4 Å off the site. At a charge of +2, it has 2 S at 2.58 to 2.67 Å and 3 Pd at 2.72 to 3.11 Å, where S had 1 Ge at 2.23 Å and 2 Pd at 2.33 Å (of which 1 Ge is now 3.43 Å away), and lies 1.5 Å off the site.", "At a charge of +1 the defect can capture an electron from the conduction-band bottom, which frees 1.53 eV. The atoms then move, by 11.4 amu^½ Å in mass-weighted distance, and give 0.59 eV to phonons, so the emission peaks at 0.94 eV. Of that relaxation, 0.02 eV is the correction for the cell's size, mostly for the ions' polarisation beyond it. The motion and its forces are only those within the cell. By the forces that set off that motion, the phonons' mean energy is 18 meV, and so the Huang–Rhys factor is 33. That makes the band 0.24 eV wide at half its height in the cold, and 0.42 eV at 300 K. The two states' parabolas cross 0.38 eV up, which is the classical barrier to capture without light. Any error in HSE06's gap passes into these energies. Stiff modes rule the phonons' mean energy, so the Huang–Rhys factor is a lower bound. In our tests in GaN, this method's emission peaks were 0.15 to 0.9 eV too low.", "A separate search, for the crystal's doping limits, found this defect lower, with a formation energy at the valence-band top of 3.87 eV at a charge of −1, though perhaps on another site. So a stable charge or a level may be missing or wrong here.", "The level (−1/−2) lies inside r²SCAN's own conduction band, and would leave the gap if it moved with that edge to HSE06's. The charges +1 and −1 are stable by 0.12 eV at most, which is within this method's error, so they may not all be stable. Only the nearest neighbours are listed, so longer bonds may be left out."]}, "run_times": {"this_property": ["Our DFT code, r²SCAN single point, 2 runs (10 atoms): 12 s (60 k-points) and 22 s (225 k-points) on 4 vCPUs (AMD EPYC).", "Our DFT code, r²SCAN single point with band energies (10 atoms, 60 k-points, bands at 104 k-points): 7 s on 16 vCPUs (AMD EPYC).", "Our DFT code, r²SCAN single point with band energies, 3 runs (10 atoms): from 9 s (96 k-points, bands at 4 k-points) to 12 s (60 k-points, bands at 52 k-points) on 4 vCPUs (AMD EPYC), summing to 33 s.", "Our DFT code, HSE06 single point with band energies (10 atoms, 81 k-points, bands at 5 k-points): 1.8 min on 16 vCPUs (AMD EPYC).", "Our DFT code, r²SCAN DFPT Γ-point phonons, permittivity and Born charges with their ground state (10 atoms, 81 k-points, 192-point k-mesh for the density and further k-points of its own for the field's response): 65 s on 16 vCPUs (AMD EPYC).", "pydefect, finite-size charge corrections, 20 runs: 2 to 4 s each on 4 vCPUs, summing to 60 s.", "Its runs, timed or not, include those on the perfect crystal, and any on an element, but not those behind its hull of competing phases."]}}